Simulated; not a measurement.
{"formula": "C14H9F3N3", "space_group": "P-1", "property": "magnetic ground state among collinear orders", "method": {"name": "r²SCAN+rVV10", "program": "dft", "known_error": "On insulators without a U in our tests, it told rightly whether a magnet has a net moment or is an antiferromagnet in 124 of 135, missed measured ordered moments by 0.4 μB on average, and gave an order to 9 of 22 that really have none. Its competing phases and elements may have used any of our builds. Put on one zero, their energies agreed within 0.13 meV per atom in nine of ten, but about one magnetic run in fifty ended in another state."}, "notes": ["The moments are spins alone, and a site's is that within a sphere whose radius is about 0.4 of its atom's shortest bond.", "A label such as N1 counts that element's sites, in the structure's order."], "caution": "Some of these results are doubtful; see the notes after them.", "values": {"magnetic_order": "antiferromagnetic", "kind_of_order_is_decided_in_this_method": false, "net_moment_μB_per_formula_unit": 0.0, "site_moments_μB": {"N1": [0.11, -0.11], "N2": [0.16, -0.16], "N3": [0.13, -0.13]}, "list_of_orders": [{"order": "spins opposed in all of the N2–N2 pairs at 4.69 Å, none at 4.73 Å, all at 7.25 Å and none at 8.70 Å", "energy_meV_per_magnetic_atom": -0.3}, {"order": "the ground state's order (spins opposed in all of the N2–N2 pairs at 4.69 Å, none at 4.73 Å, none at 7.25 Å and none at 8.70 Å)", "energy_meV_per_magnetic_atom": -0.3}, {"order": "spins opposed in all of the N2–N2 pairs at 4.69 Å, none at 4.73 Å, none at 7.25 Å and all at 8.70 Å", "energy_meV_per_magnetic_atom": -0.3}, {"order": "spins opposed in all of the N2–N2 pairs at 4.69 Å, none at 4.73 Å, all at 7.25 Å and all at 8.70 Å", "energy_meV_per_magnetic_atom": -0.3}, {"order": "parallel spins", "energy_meV_per_magnetic_atom": 0}]}, "structure": {"cell": {"a": 8.222, "b": 8.344, "c": 9.46, "alpha": 81.01, "beta": 66.12, "gamma": 86.6}, "sites": [["C", "2i", -0.0033, 0.2483, 0.4443], ["C", "2i", 0.0349, 0.5158, 0.7257], ["C", "2i", 0.0929, 0.6099, 0.5791], ["C", "2i", 0.1131, 0.4376, 0.1511], ["C", "2i", 0.1385, 0.8337, 0.9521], ["C", "2i", 0.1459, 0.2007, 0.3225], ["C", "2i", 0.1727, 0.8568, 0.079], ["C", "2i", 0.2033, 0.2972, 0.1767], ["C", "2i", 0.2736, 0.7804, 0.8222], ["C", "2i", 0.3418, 0.8268, 0.0789], ["C", "2i", 0.4371, 0.2014, 0.6522], ["C", "2i", 0.4432, 0.7505, 0.8178], ["C", "2i", 0.4684, 0.2, 0.8], ["C", "2i", 0.479, 0.7753, 0.945], ["H", "2i", 0.0058, 0.8535, 0.9554], ["H", "2i", 0.0523, 0.826, 0.4421], ["H", "2i", 0.1046, 0.4061, 0.7454], ["H", "2i", 0.0694, 0.8956, 0.1822], ["H", "2i", 0.1595, 0.5086, 0.0359], ["H", "2i", 0.2083, 0.5735, 0.483], ["H", "2i", 0.2162, 0.0897, 0.3381], ["H", "2i", 0.2463, 0.7616, 0.7234], ["H", "2i", 0.4537, 0.2916, 0.2833], ["N", "2i", 0.3295, 0.2477, 0.9168], ["N", "2i", 0.355, 0.251, 0.0494], ["N", "2i", 0.371, 0.843, 0.2089], ["F", "2i", 0.2755, 0.1448, 0.6807], ["F", "2i", 0.4478, 0.3544, 0.5762], ["F", "2i", 0.4413, 0.8864, 0.4461]], "relaxed_in": "r²SCAN+rVV10", "starting_structure": "a measured one from the Crystallography Open Database"}, "ground_state": {"method": "r²SCAN+rVV10", "program": "dft", "energy_above_hull_meV_per_atom": 354}, "notes_on_the_results": {"notes": ["By their coarse meshes of k-points, the list's energies can be several meV off.", "The magnetic order is undecided, since the lowest states are too close to rank with confidence. One of them has a net moment of 1.0 μB per formula unit, and the values are for another. Spins are parallel out to 4.20 Å, and opposed in all of the N2–N2 pairs at 4.69 Å and in none at 4.73 Å.", "This is the lowest state found from 17 collinear starts. The list's distances and energies, per N, are from rougher runs with fewer k-points, on the structure relaxed from parallel spins. With the full k-points, and relaxed only where that promised a gain, this state lies 0.3 meV per N below parallel spins. Relaxing this order promised next to no gain, so its structure is the one to which the parallel start relaxed. The gap depends on the order: in r²SCAN+rVV10 and on the same k-points, another state, with a net moment of 1.0 μB per formula unit, has a gap that is 0.08 eV narrower. The list leaves out further states, from −0.1 up.", "Where a spin is spread over several atoms, as here, the gap in r²SCAN+rVV10 was typically about half of HSE06's in our tests."]}}